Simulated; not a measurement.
{"formula": "NbPd2Pt9", "space_group": "P4/mmm", "property": "optical response and colour of a metal", "method": {"name": "r²SCAN", "program": "dft", "known_error": "In our tests on 21 metals, its reflectance near 633 nm missed the measured one by 4 percentage points in the median, but by 19 to 28 in copper, TiN and AuAl₂, and in an earlier test by 38 in VN."}, "notes": ["The spectrum is that of independent particles, without local fields or spin–orbit coupling. The free electrons' damping isn't calculated, but taken as 0.1 eV. The transitions between bands are smeared by 0.1 eV, and their lifetimes, which would smooth peaks and dips, are left out.", "A reflectance is a flat surface's at normal incidence, and the colour is that of its mirror reflection in daylight. They and ε are means over polarisations. The film is free-standing and has that mean ε, and the sunlight is AM1.5G. The sphere is far smaller than the wavelength, and a value for a range is a mean over photon energy.", "The lowest plasmon is taken as the first energy at which ε₁ rises through zero with an ε₂ under 2, or under 5 if that zero is sharp."], "values": {"unscreened_plasma_energy_of_free_electrons_eV": 4.3, "least_unscreened_plasma_energy_over_polarisations_eV": 3.59, "polarisation_of_plasmon_and_onset": "across c", "lowest_plasmon_eV": null, "interband_onset_eV": null, "reflectance_percent": {"450 nm": 63, "550 nm": 69, "633 nm": 71, "650 nm": 71}, "permittivity_at_633_nm": {"ε1": -16, "ε2": 28}, "interband_ε2": {"0.5 eV": 164, "0.75 eV": 98, "1 eV": 69, "1.25 eV": 51, "1.5 eV": 43, "2 eV": 27, "3 eV": 16, "5 eV": 5.5}, "plasmonic_quality_−ε1/ε2_at_633_nm": 0.59, "colour_CIELAB": {"L*": 86, "a*": 1, "b*": 5, "C*": 5}, "sunlight_absorbed_by_an_opaque_piece_percent": 27, "daylight_through_a_10_nm_film_percent": 17, "width_of_hyperbolic_range_eV": 0.0, "absorption_of_a_small_sphere_in_water_um2_per_um3": {"400 to 700 nm": 12, "700 to 1350 nm": 2.5}, "mean_interband_ε2_from_800_to_2500_nm": 78}, "structure": {"cell": {"a": 3.948, "c": 11.805}, "sites": [["Nb", "1a", 0, 0, 0], ["Pd", "2g", 0, 0, 0.3353], ["Pt", "1c", 0.5, 0.5, 0], ["Pt", "2e", 0, 0.5, 0.5], ["Pt", "2h", 0.5, 0.5, 0.3317], ["Pt", "4i", 0, 0.5, 0.1629]], "relaxed_in": "r²SCAN", "starting_structure": "a calculated one from the Alexandria database"}, "ground_state": {"method": "r²SCAN", "program": "dft", "energy_above_hull_meV_per_atom": 32, "magnetic_order": "none"}, "notes_on_the_results": {"notes": ["The free electrons' plasma energy is 4.30 eV (4.6 across c and 3.6 along c). The plasmon is given for light polarised across c, where the crystal conducts best. That polarisation's ε₁ first rises through zero at 7.14 eV, but with an ε₂ of 4.0 that is too damped to count as a plasmon. With such a loss a zero counts only if its width is under a fifth of its energy, and this one's width is more than that energy. That polarisation has no plasmon up to 24 eV.", "For light polarised across c, the ε₂ of the transitions between bands is already over 1 at 0.3 eV, the lowest energy that is looked at, so no onset is given.", "The absorption of a small sphere of it in water has no strong, clear peak between 0.5 and 5 eV, but rises to 95 μm² per μm³ by 5 eV. The sphere's plasmon needs ε₁ near −3.5 and a small ε₂.", "From 7.85 eV to 8 eV, the highest that is looked at, ε₁ is negative for one polarisation and positive for another, and that is the widest of several such stretches. But to count as hyperbolic it has to be larger in size than ε₂ in both, and no such range is 0.05 eV wide. Within that stretch it comes nearest at 7.97 eV, where ε is 0.12 + 3.8i across c and −0.12 + 3.7i along c."]}, "run_times": {"this_property": ["r²SCAN single point with independent-particle optics (12 atoms, 324 k-points, 162-point k-mesh for the optics, 223 bands, k·p interpolation between the k-points): 5.2 min on 4 vCPUs (Intel Xeon)."]}}